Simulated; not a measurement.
{"formula": "Sr2FeScO5", "space_group": "Cmc2_1", "property": "refractive index and optical absorption", "method": {"name": "r²SCAN+U by independent particles, moved to HSE06's gap, without excitons, local fields, phonons or spin–orbit coupling", "program": "dft", "known_error": "We have no test on magnets, and in our tests on 54 other crystals with direct gaps over 1.2 eV, it missed the refractive index measured below the gap by 3% on average."}, "notes": ["In a magnet one shift for all transitions is crude, and those within an ion's own shell, which colour many such crystals, are missing.", "The onsets share the error of HSE06's gap. In our tests on 44 magnetic insulators of 3d metals, HSE06 missed the measured gap, mostly an edge of absorption, by 0.7 eV on average, and was usually too wide.", "The remaining notes are on the crystal's structure and ground state.", "In our tests on oxides, the gap in r²SCAN with a U missed measured ones by 0.5 eV on average, and was about as often too wide as too narrow.", "r²SCAN+U can choose the wrong magnetic order, or give one to a crystal that really has none."], "caution": "The crystal's structure or ground state is in some doubt; see the notes after the results.", "values": {"refractive_index_at_long_wavelengths": 1.97, "electronic_permittivity": 3.88, "refractive_index_at_589_nm": 2.02, "refractive_index_at_589_nm_by_polarisation": {"along a": 2.05, "along b": 2.01, "along c": 2.0}, "birefringence_at_long_wavelengths": 0.046, "birefringence_at_589_nm": 0.05, "abbe_number": 28, "onset_of_direct_absorption_at_1_per_μm_eV": 4.36, "onset_above_band_gap_eV": 0.16, "onset_of_direct_absorption_at_10_per_μm_eV": 4.7, "direct_absorption_at_589_nm_per_μm": 0, "efficiency_of_an_ideal_solar_cell_0.5_μm_thick_by_direct_absorption_percent": 0.0}, "structure": {"cell": {"a": 3.279, "b": 13.932, "c": 10.551}, "sites": [["Sr", "4a", 0, 0.1182, 0], ["Sr", "4a", 0, 0.135, 0.4235], ["Fe", "4a", 0, 0.4924, 0.2361], ["Sc", "4a", 0, 0.2176, 0.7027], ["O", "4a", 0, 0.0567, 0.6726], ["O", "4a", 0, 0.2853, 0.0714], ["O", "4a", 0, 0.2986, 0.3311], ["O", "4a", 0, 0.3712, 0.7008], ["O", "4a", 0, 0.4991, 0.9124]], "relaxed_in": "r²SCAN+U (U = 2.5 eV on Fe)", "starting_structure": "a calculated one from the Alexandria database"}, "ground_state": {"method": "r²SCAN+U", "program": "dft", "energy_above_hull_meV_per_atom": 49, "magnetic_order": "antiferromagnetic"}, "notes_on_the_results": {"notes": ["Every transition is moved up by 1.10 eV, which makes the least direct gap 4.21 eV, as in HSE06. That is also its band gap.", "The transition across r²SCAN+U's least direct gap is forbidden or nearly so: its Kane energy 2|p|²/m is under 0.01 eV. The first transition at that point whose mean Kane energy is 1 eV or more lies 1.81 eV higher.", "The polarisations' onsets lie close together: their spread, from where one reaches 1 per μm to where all do, is 0.05 eV.", "Up to 11 eV, the mean ε₂, smoothed by 0.1 eV, has peaks of 2.4 at 5.1 eV, 3.8 at 7.2 eV and 4.5 at 10.3 eV.", "The remaining notes are on the crystal's structure and ground state.", "The crystal's relaxation moved far from the starting structure."]}, "run_times": {"this_property": ["HSE06 single point with band energies (36 atoms, 12 k-points, bands at 6 k-points, spin-polarised): 2.5 min on 16 vCPUs (AMD EPYC).", "r²SCAN+U single point with independent-particle optics, 2 runs (36 atoms, 90 k-points, spin-polarised): 1.8 min (1 k-point for the optics, 136 empty bands) and 1.7 h (185 empty bands, k·p interpolation between the k-points) on 16 vCPUs (AMD EPYC).", "Together these used 29 vCPU-hours."]}}